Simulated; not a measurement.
{"formula": "Ga5P3Te3", "space_group": "Pmm2", "property": "phonon spectrum", "method": {"name": "harmonic phonons by finite displacements in r²SCAN+rVV10", "program": "The DFT code for the forces and phonopy 4.13 for the dynamical matrices, with our own scripts for the force constants, their interpolation and the sums", "known_error": "In our tests on crystals that r²SCAN makes metals without moments, the entropy at 298 K was typically 2% from the measured one and at worst 13% too low (13 crystals), the highest optical frequency at Γ, without any longitudinal shift, typically 4% and at worst 14% (14), and the zone's boundary wasn't tested. Those tests had phonopy's usual interpolation, and not this one, which hasn't been tested against measurement. It's least sure for the softest sound waves, which it can make too stiff or too soft, and so for the displacements, above all in layers, chains or molecules."}, "notes": ["The force constants are from frozen waves at 8 distinct wavevectors, on a superlattice that is at least 7 Å across. The softest waves were calculated again with more k-points.", "The electrons are smeared by 0.15 eV, which weakens any anomaly that comes from the Fermi surface.", "On a superlattice under 10 Å across the displacements may be off by 5% or more, since it has few of the long waves on which they rest.", "The sums over the modes are given whether or not the crystal survives to each temperature, and leave out anharmonicity, thermal expansion and the electrons' part.", "The k-points can move a metal's low modes far: in our tests a denser mesh raised one by half in one metal, and made a large imaginary one real in another.", "An instability that the Fermi surface causes between the calculated wavevectors could be missed, as could a weak one to a uniform strain.", "The Debye temperature is that of a Debye spectrum with the same mean frequency, and can lie far from the usual one, which rests on the sound waves.", "Wavevectors q are in the reciprocal axes of the conventional cell.", "The values leave out spin–orbit coupling."], "caution": "Some of these results are doubtful; see the notes after them.", "structure": {"cell": {"a": 3.973, "b": 12.002, "c": 5.649}, "sites": [["Ga", "1a", 0, 0, 0], ["Ga", "2g", 0, 0.324, 0.0392], ["Ga", "2h", 0.5, 0.1524, 0.4984], ["P", "1c", 0.5, 0, 0.7608], ["P", "2g", 0, 0.1561, 0.2604], ["Te", "1b", 0, 0.5, 0.2984], ["Te", "2h", 0.5, 0.3396, 0.7377]], "relaxed_in": "r²SCAN+rVV10", "starting_structure": "a calculated one, made by putting other elements into a structure from the Materials Project or the Crystallography Open Database and relaxing it with the learned potential PET-OMat"}, "values": {"has_imaginary_modes": false, "highest_frequency_cm-1": 378, "optical_frequencies_at_gamma_cm-1": [34, 47, 65, 66, 77, 84, 91, 92, 103, 116, 127, 132, 166, 188, 188, 190, 208, 209, 219, 228, 241, 328, 331, 333, 335, 343, 348, 351, 371, 378], "frequencies_at_zone_boundary_cm-1": {"q = (0, 1/2, 1/2)": [25, 50, 50, 53, 58, 72, 76, 79, 83, 85, 88, 89, 96, 138, 149, 155, 186, 191, 197, 203, 217, 227, 231, 233, 333, 334, 335, 340, 350, 352, 355, 365, 373], "q = (0, 0, 1/2)": [26, 50, 51, 53, 61, 66, 68, 76, 79, 83, 87, 88, 104, 138, 159, 159, 186, 190, 190, 201, 223, 226, 226, 236, 333, 334, 335, 340, 350, 352, 354, 366, 373], "q = (0, 1/2, 0)": [26, 28, 38, 40, 43, 53, 67, 70, 88, 90, 99, 103, 105, 122, 134, 173, 186, 188, 188, 207, 209, 228, 231, 235, 328, 331, 333, 335, 342, 348, 358, 376, 378], "q = (1/2, 0, 1/2)": [53, 55, 58, 61, 78, 83, 90, 95, 99, 113, 117, 120, 127, 166, 174, 193, 194, 200, 207, 208, 208, 217, 221, 224, 318, 324, 335, 338, 338, 348, 355, 368, 371], "q = (1/2, 1/2, 1/2)": [62, 63, 68, 71, 72, 78, 84, 96, 96, 109, 114, 123, 124, 166, 173, 192, 195, 203, 203, 208, 209, 218, 219, 220, 318, 324, 335, 337, 338, 352, 355, 369, 371], "q = (1/2, 0, 0)": [63, 64, 74, 75, 79, 80, 80, 92, 102, 106, 106, 120, 122, 157, 168, 177, 192, 197, 207, 209, 211, 224, 232, 233, 325, 330, 334, 338, 346, 349, 352, 364, 369], "q = (1/2, 1/2, 0)": [66, 69, 74, 75, 81, 83, 84, 90, 96, 106, 107, 120, 121, 159, 159, 174, 194, 200, 203, 207, 212, 221, 235, 236, 324, 330, 334, 337, 347, 349, 352, 364, 368]}, "dispersion_cm-1": {"(ζ, 0, 0)": {"ζ = 0": [0, 0, 0, 34, 47, 65, 67, 77, 84, 91, 92, 103, 116, 127, 132, 166, 188, 188, 190, 208, 209, 219, 228, 241, 328, 331, 333, 335, 343, 348, 351, 371, 378], "ζ = 1/4*": [42, 51, 61, 63, 70, 76, 77, 84, 87, 105, 108, 120, 121, 137, 151, 173, 189, 195, 200, 210, 214, 219, 220, 229, 324, 329, 334, 336, 349, 350, 357, 362, 371], "ζ = 1/2": [63, 64, 74, 75, 79, 80, 80, 92, 102, 106, 106, 120, 122, 157, 168, 177, 192, 197, 207, 209, 211, 224, 232, 233, 325, 330, 334, 338, 346, 349, 352, 364, 369]}, "(0, ζ, 0)": {"ζ = 0": [0, 0, 0, 34, 47, 65, 67, 77, 84, 91, 92, 103, 116, 127, 132, 166, 188, 188, 190, 208, 209, 219, 228, 241, 328, 331, 333, 335, 343, 348, 351, 371, 378], "ζ = 1/4*": [15, 21, 32, 33, 43, 58, 68, 76, 87, 90, 92, 103, 112, 125, 133, 169, 188, 188, 188, 207, 209, 223, 230, 238, 328, 331, 333, 335, 343, 348, 355, 373, 378], "ζ = 1/2": [26, 28, 38, 40, 43, 53, 67, 70, 88, 90, 99, 103, 105, 122, 134, 173, 186, 188, 188, 207, 209, 228, 231, 235, 328, 331, 333, 335, 342, 348, 358, 376, 378]}, "(0, 0, ζ)": {"ζ = 0": [0, 0, 0, 34, 47, 65, 67, 77, 84, 91, 92, 103, 116, 127, 132, 166, 188, 188, 190, 208, 209, 219, 228, 241, 328, 331, 333, 335, 343, 348, 351, 371, 378], "ζ = 1/4*": [28, 39, 42, 47, 55, 56, 69, 71, 76, 86, 100, 103, 108, 115, 150, 173, 187, 189, 190, 202, 217, 224, 227, 235, 332, 333, 333, 335, 350, 351, 357, 364, 374], "ζ = 1/2": [26, 50, 51, 53, 61, 66, 68, 76, 79, 83, 87, 88, 104, 138, 159, 159, 186, 190, 190, 201, 223, 226, 226, 236, 333, 334, 335, 340, 350, 352, 354, 366, 373]}}, "density_of_states": {"bin_width_cm-1": 20, "percent_of_modes": [0, 2, 7, 12, 9, 7, 4, 3, 4, 8, 9, 8, 0, 0, 0, 0, 12, 9, 6]}, "mean_frequency_cm-1": 191, "mean_frequency_by_element_cm-1": {"Ga": 171, "P": 306, "Te": 111}, "debye_temperature_of_the_mean_frequency_K": 367, "widest_gap_cm-1": 77, "branch_groups": [{"branches": 24, "range_cm-1": [0, 241], "kinetic_energy_percent": {"Ga": 56, "Te": 37}}, {"branches": 9, "range_cm-1": [318, 378], "kinetic_energy_percent": {"P": 83, "Ga": 17}}], "zero_point_energy_meV_per_atom": 35.6, "vibrational_free_energy_meV_per_atom": {"50 K": 35, "100 K": 31, "200 K": 12, "298 K": -18, "600 K": -149, "1000 K": -383}, "vibrational_entropy_J_per_K_mol_atoms": {"50 K": 4.4, "100 K": 11.8, "200 K": 24.2, "298 K": 32.9, "600 K": 49.5, "1000 K": 62.1}, "isochoric_heat_capacity_J_per_K_mol_atoms": {"50 K": 7.5, "100 K": 14.4, "200 K": 20.7, "298 K": 22.8, "600 K": 24.4, "1000 K": 24.7}, "isochoric_specific_heat_at_298_K_J_per_g_K": 0.305, "mean_on_site_force_constant_N_per_m": {"Ga": 149, "P": 186, "Te": 120}, "rms_displacement_along_one_axis_at_298_K_Å": {"Ga": 0.096, "P": 0.087, "Te": 0.104}, "rms_displacement_along_one_axis_at_0_K_Å": {"Ga": 0.044, "P": 0.048, "Te": 0.04}, "rms_displacement_by_axis_at_298_K_Å": {"Ga": {"a": 0.098, "b": 0.094, "c": 0.096}, "P": {"a": 0.086, "b": 0.088, "c": 0.086}, "Te": {"a": 0.117, "b": 0.096, "c": 0.098}}}, "ground_state": {"method": "r²SCAN+rVV10", "program": "dft", "energy_above_hull_meV_per_atom": 39, "magnetic_order": "none"}, "notes_on_the_results": {"notes": ["For the interpolation, each force constant is shared among its pair's periodic images, with weights that fall as the seventh power of their distance, and the shares are then adjusted to meet Born and Huang's conditions of rotational invariance and zero stress. That leaves the modes at the superlattice's own wavevectors as they were calculated.", "The zone's boundary is listed only where a wave doubles the cell. The softest mode there has 92% of its kinetic energy on Te, and moves the atoms mostly along a. Te moves furthest.", "It's calculated as a metal, without LO–TO splitting, so if the real crystal has a gap, the top of each band of modes may be too low.", "The dispersion's lines are in the reciprocal axes of the conventional cell, and run from Γ up to the wave that doubles the primitive cell. A point with * is interpolated, which is least sure for the lowest branches, and can make a real mode imaginary, or an imaginary one real. On a superlattice under 10 Å across, a low mode with * can be off by half or more, as one was in our test of HfVGe.", "The remaining notes are on the crystal's structure and ground state.", "The ground state's bands, in r²SCAN+rVV10, touch or overlap only slightly, and that functional can close a real gap."]}, "run_times": {"this_property": ["r²SCAN+rVV10 single point, 104 runs: from 18 s (11 atoms, 256 k-points) to 1.9 min (22 atoms, 320 k-points) on 16 vCPUs (AMD EPYC), summing to 80 min.", "phonopy, phonon spectrum and thermal properties from given force constants (11 atoms): 1 s on 4 vCPUs (AMD EPYC).", "phonopy, phonon spectrum and thermal properties from given force constants (11 atoms): 1 s on 1 vCPU (Intel Xeon).", "phonopy, phonon density of states from given force constants (11 atoms): 1 s on 1 vCPU (Intel Xeon).", "phonopy, phonon dispersion from given force constants (11 atoms): 1 s on 1 vCPU (Intel Xeon).", "Together these used 21 vCPU-hours."]}}